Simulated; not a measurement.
{"formula": "HgIn4As4Se", "space_group": "R3m", "property": "dielectric response", "method": {"name": "r²SCAN perturbation theory for the field, and r²SCAN+rVV10 finite displacements for the vibrations, at 0 K", "program": "dft", "known_error": "In our tests against measurements, in r²SCAN, electronic permittivities were typically 5% off (81 crystals)."}, "notes": ["HSE06, or a U, can also open a gap in a crystal that is really a metal, and an insulator's response then doesn't apply to it.", "The remaining notes are on the crystal's structure and ground state.", "The ground state's two gaps alone don't show whether spin–orbit coupling has inverted the bands."], "caution": "The crystal's structure or ground state is in some doubt; see the notes after the results.", "values": {"static_permittivity": null, "electronic_permittivity": null, "ionic_permittivity": null, "refractive_index": null, "principal_refractive_indices": null, "birefringence": null, "reflectance_below_the_gap": null, "electronic_polarisability_Å3_per_formula_unit": null, "static_permittivity_tensor": null, "electronic_permittivity_tensor": null, "born_charges_e": null, "infrared_active_frequencies_cm-1": null, "permittivity_that_each_adds": null, "other_optical_frequencies_cm-1": null, "highest_polar_longitudinal_frequency_cm-1": null}, "structure": {"cell": {"a": 4.304, "c": 52.931}, "sites": [["Hg", "3a", 0, 0, 0], ["In", "3a", 0, 0, 0.1972], ["In", "3a", 0, 0, 0.3978], ["In", "3a", 0, 0, 0.5965], ["In", "3a", 0, 0, 0.7975], ["As", "3a", 0, 0, 0.0483], ["As", "3a", 0, 0, 0.2471], ["As", "3a", 0, 0, 0.4477], ["As", "3a", 0, 0, 0.8474], ["Se", "3a", 0, 0, 0.6458]], "relaxed_in": "r²SCAN+rVV10", "starting_structure": "a calculated one, made by putting other elements into a structure from the Materials Project or the Crystallography Open Database and relaxing it with the learned potential PET-OMat"}, "ground_state": {"method": "r²SCAN+rVV10", "program": "dft", "energy_above_hull_meV_per_atom": 10, "magnetic_order": "none"}, "notes_on_the_results": {"notes": ["No permittivity is given. In r²SCAN+rVV10 the crystal has no gap, so it screens a steady field completely.", "The crystal has no gap in r²SCAN+rVV10, and a separate run found one of 0.30 eV in HSE06. Band gap in HSE06, with spin–orbit coupling: 0.17 eV, against 0.30 eV without it.", "The remaining notes are on the crystal's structure and ground state.", "The ground state's bands, in r²SCAN+rVV10, touch or overlap only slightly, and that functional can close a real gap."]}}